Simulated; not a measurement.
{"series": "Ions by the loss of Me from BMeₙ(AsH3), in the gas", "what_changes": "the number of Me ligands, n", "about": "These values are gathered from the members' own records, and the series may have further members that aren't given here. A pair of members is compared in the methods that have both. The methods disagree on it if two put it in opposite orders, each by more than any stated margin, and it's otherwise too close to tell if one is within that margin. Signs are counted likewise. A percentage is null where the mean size is within the margin. Agreement between methods doesn't show that they're right.", "quantities": [{"quantity": "the threshold at 0 K of dissociative attachment, with the electron on what is lost, in eV"}, {"quantity": "the threshold at 0 K of dissociative ionisation, in eV", "methods_and_checks": ["A threshold is the least energy that an electron has to bring for the parts at rest, with no barrier or resonance calculated, and a negative one means that the step gives out energy. Single points in PySCF, in a triple-zeta basis with diffuse functions (quadruple zeta for CCSD(T)), on ωB97X-D3(BJ) structures, with a shared spin–orbit shift and, unless the value is vertical, zero-point energy. A member may never have been made. Each ion has the lowest form that any start reached. Other isomers weren't searched for, and may lie lower. The check that follows covers only the members that are marked as within it. On 16 measured thresholds of dissociative ionisation (of halomethanes, three hydrides and three carbonyls), ωB97M-V is off by a mean of 0.25 eV (2.1%), which passes the limit of 3% that was set beforehand, as do its trends."], "members": [{"member": "e⁻ + BMe(AsH3) → B(AsH3)⁺ + CH3 + 2 e⁻", "note": "The methods disagree on the spin of BMe(AsH3): the triplet is lower in PBE0-D3(BJ) and r²SCAN-D4, by up to 0.18 eV. The relaxed BMe(AsH3) is taken as the singlet in every method.", "ωB97M-V": 10.51, "PBE0-D3(BJ)": 10.55, "r²SCAN-D4": 10.49, "B2GP-PLYP-D3(BJ)": 10.44, "CCSD(T)": 10.37}, {"member": "e⁻ + BMe2(AsH3) → BMe(AsH3)⁺ + CH3 + 2 e⁻", "ωB97M-V": 10.11, "PBE0-D3(BJ)": 10.13, "r²SCAN-D4": 9.98, "B2GP-PLYP-D3(BJ)": 9.97, "CCSD(T)": 10.1}, {"member": "e⁻ + BMe3(AsH3) → BMe2(AsH3)⁺ + CH3 + 2 e⁻", "note": "BMe3(AsH3) has its AsH3 only loosely held, 3.4 Å from B at the nearest, with no true bond.", "ωB97M-V": 9.37, "PBE0-D3(BJ)": 9.19, "r²SCAN-D4": 9.11, "B2GP-PLYP-D3(BJ)": 9.2, "CCSD(T)": 9.36}], "agreement": {"margin": 0.05, "all methods": {"on_each_member's_sign": {"agree": 3, "disagree": 0}, "on_each_pair's_order": {"agree": 3, "disagree": 0}}, "PBE0-D3(BJ) against ωB97M-V": {"on_each_member's_sign": {"agree": 3, "disagree": 0}, "on_each_pair's_order": {"agree": 3, "disagree": 0}, "mean_difference": -0.04, "mean_absolute_difference_as_percent_of_the_mean_size": 0.8, "mean_absolute_difference_in_changes_between_members_as_percent_of_their_mean_size": 19.3}, "r²SCAN-D4 against ωB97M-V": {"on_each_member's_sign": {"agree": 3, "disagree": 0}, "on_each_pair's_order": {"agree": 3, "disagree": 0}, "mean_difference": -0.137, "mean_absolute_difference_as_percent_of_the_mean_size": 1.4, "mean_absolute_difference_in_changes_between_members_as_percent_of_their_mean_size": 21.1}, "B2GP-PLYP-D3(BJ) against ωB97M-V": {"on_each_member's_sign": {"agree": 3, "disagree": 0}, "on_each_pair's_order": {"agree": 3, "disagree": 0}, "mean_difference": -0.127, "mean_absolute_difference_as_percent_of_the_mean_size": 1.3, "mean_absolute_difference_in_changes_between_members_as_percent_of_their_mean_size": 8.8}, "CCSD(T) against ωB97M-V": {"on_each_member's_sign": {"agree": 3, "disagree": 0}, "on_each_pair's_order": {"agree": 3, "disagree": 0}, "mean_difference": -0.0533, "mean_absolute_difference_as_percent_of_the_mean_size": 0.5, "mean_absolute_difference_in_changes_between_members_as_percent_of_their_mean_size": 11.4}}}, {"quantity": "the threshold at 0 K of dissociative attachment, with the electron on what remains, in eV"}]}